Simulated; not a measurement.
{"formula": "Pr2NCl3", "space_group": "Ibam", "property": "large polarons", "method": {"name": "r²SCAN, by Fröhlich's model and Feynman's solution of it, from the band masses, the Born charges and the vibrations at Γ", "program": "our DFT code", "known_error": "In our tests on six simple semiconductors and halides, the electrons' coupling lay within 20% of the value that follows from measurements in five (listed by Devreese, arXiv:cond-mat/0004497) and was half of it in CuCl (whose measured phonon we took from memory), and holes, edges of d or f bands and compounds of Pb, Bi or Po weren't tested; none of those tests used our PAW files with 4f in the core."}, "notes": ["The remaining notes are on the crystal's structure and ground state.", "Pr is calculated as trivalent, with its 4f electrons held in the core, so their moment and levels are left out. Its PAW file is pslibrary's, regenerated with an added f projector that was set by agreement with VASP.", "The gap in r²SCAN is usually too narrow, but the 4f levels that are left out, above all Pr's and Tb's, can really lie inside a wide gap, and make the real one narrower still."], "caution": "Some of these results are doubtful; see the notes after them.", "structure": {"cell": {"a": 6.882, "b": 13.656, "c": 6.196}, "sites": [["Pr", "8j", 0.1769, 0.0933, 0], ["N", "4a", 0, 0, 0.25], ["Cl", "4b", 0.5, 0, 0.25], ["Cl", "8j", 0.1805, 0.7987, 0]], "relaxed_in": "r²SCAN", "starting_structure": "a calculated one from the Materials Project"}, "values": {"electron_frohlich_coupling": null, "electron_polaron_binding_meV": null, "electron_polaron_mass_m_e": null, "hole_frohlich_coupling": null, "hole_polaron_binding_meV": null, "hole_polaron_mass_m_e": null, "mean_longitudinal_polar_phonon_meV": null}, "ground_state": {"method": "r²SCAN", "program": "our DFT code", "energy_above_hull_meV_per_atom": 0, "magnetic_order_without_4f_moments": "none"}, "notes_on_the_results": {"notes": ["A vibration at Γ is imaginary, at 34i cm⁻¹, so the crystal would distort. That vibration's kinetic energy is 83% Cl and 17% Pr. The model can't be solved with that vibration. ε∞, which doesn't depend on the vibrations, is 4.15."]}, "run_times": {"this_property": ["Our DFT code, r²SCAN DFPT Γ-point phonons, permittivity and Born charges with their ground state (12 atoms, 32 k-points, 64-point k-mesh for the field's response in a reduced basis, 240-point k-mesh for the sum of the electric susceptibility): 2.2 min on 16 vCPUs (AMD EPYC).", "Our DFT code, r²SCAN single point with band energies (12 atoms, 32 k-points, bands at 106 k-points): 7 s on 16 vCPUs (AMD EPYC).", "Our DFT code, r²SCAN single point with band energies, 5 runs (12 atoms, 32 k-points): from 7 s (bands at 1 k-point) to 19 s (bands at 56 k-points) on 4 vCPUs (Intel Xeon), summing to 57 s.", "Together these used 41 vCPU-minutes."]}}